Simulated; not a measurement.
{"formula": "SrMgP3O2N5", "space_group": "P2_1/c", "property": "point defect", "of": {"defect": "Al on Mg's site"}, "method": {"name": "DD-RSH-CAM supercell at one k-point, with the atoms held where r²SCAN left them after a search in PBEsol, and corrected for its size", "program": "VASP 6.6.1, with our DFT code for the band gap and the permittivities, and pydefect 0.10.1 for the correction", "known_error": "Seventeen donors' levels were 0.19 eV from measured ones on average, but the six deeper than 0.1 eV were 0.4 off and the worst 1.7."}, "notes": ["Charges from +1 to −1 were calculated, in a supercell of 96 atoms whose images lie 9.6 Å apart. There, at one mean-value k-point, away from Γ, VASP relaxed eleven defect structures with PBEsol, and then, with r²SCAN, the best at each charge that the defect held. A relaxation stops, often at its first step in the second functional, once it is predicted to gain under 4 meV more in the first or 8 meV in the second, and that gain is counted. One that runs out of steps may have up to 50 meV left. The size correction (after Kumagai and Oba) uses a static permittivity of 9.3 to 10.6 by axis.", "VASP then ran DD-RSH-CAM on four of the defect's structures and on the perfect cell, with the atoms held. Those are the states that were stable in r²SCAN or might become so, and the hybrid hasn't tested any other charge. The valence-band top is the perfect cell's highest level, moved by r²SCAN's step from its k-point to the true top, and the gap of 6.9 eV is DD-RSH-CAM's by our DFT code. DD-RSH-CAM's share of exact exchange falls from 100% at short range to 28% at long range, which is the inverse of the crystal's electronic permittivity, and is half way between at 0.3 Å.", "Only the nearest neighbours are listed, so longer bonds may be left out.", "In our tests on nine oxides of Zn, Cd or main-group metals, DD-RSH-CAM's gap was always wider than the measured one, by 0.7 eV on average. So this gap may be too wide, and levels may lie nearer one edge or both than is given.", "The remaining notes are on the crystal's structure and ground state.", "The gap in r²SCAN is typically 20 to 30% too narrow, by our tests."], "caution": "Some of these results are doubtful; see the notes after them.", "structure": {"cell": {"a": 6.942, "b": 6.622, "c": 13.954, "beta": 118.42}, "sites": [["Sr", "4e", 0.0188, 0.2457, 0.3935], ["Mg", "4e", 0.4797, 0.0065, 0.115], ["P", "4e", 0.2242, 0.2406, 0.7102], ["P", "4e", 0.2408, 0.7245, 0.9116], ["P", "4e", 0.4366, 0.5172, 0.1195], ["O", "4e", 0.2125, 0.0917, 0.1298], ["O", "4e", 0.2788, 0.55, 0.4502], ["N", "4e", 0.0142, 0.6997, 0.7992], ["N", "4e", 0.2295, 0.5822, 0.0029], ["N", "4e", 0.3243, 0.0239, 0.6971], ["N", "4e", 0.3911, 0.2046, 0.3381], ["N", "4e", 0.4478, 0.6889, 0.8898]], "relaxed_in": "r²SCAN", "starting_structure": "a calculated one from the Materials Project"}, "values": {"host_band_gap_eV": 6.94, "stable_charges": [1, -1], "further_charges_may_be_stable": true, "transition_levels": [{"charges": "+1/-1", "above_valence_band_eV": 5.8, "below_conduction_band_eV": 1.14}]}, "ground_state": {"method": "r²SCAN", "program": "our DFT code", "energy_above_hull_meV_per_atom": 0, "magnetic_order": "none"}, "notes_on_the_results": {"notes": ["As the Fermi level rises through the gap, the defect's charge goes from +1 to −1. (+1/−1) lies 5.80 eV above the valence-band top and 1.14 eV below the conduction-band bottom. It takes more than one electron at once (negative U), and there the charge 0 lies 0.15 eV higher.", "Counting from the valence-band top, the study from r²SCAN's energies, in HSE06's gap of 5.6 eV, has (+1/0) at 4.15 eV. That puts (+1/0) 1.47 eV below HSE06's conduction-band bottom. That study's energy at a charge of 0 isn't plain r²SCAN's, whose self-interaction tends to spread a carrier. The trapped electron's energy is taken from its orbital, as calculated in the same structure without that carrier. Not all of that study's levels are settled.", "At a charge of +1, it has 3 O at 1.89 to 2.19 Å and 3 N at 1.96 to 2.23 Å, where Mg had 3 O at 2.04 to 2.27 Å and 3 N at 2.09 to 2.32 Å. At a charge of −1, it has 2 O at 1.92 to 2.21 Å and 2 N at 2.22 to 2.47 Å, where Mg had 3 O at 2.04 to 2.27 Å and 3 N at 2.09 to 2.32 Å (of which 1 O is now 2.88 Å away and 1 N is now 2.67 Å away), and lies 0.6 Å off the site.", "With self-interaction taken out, the study in r²SCAN traps an electron 1.47 eV from the conduction-band bottom, at a charge of 0. Methods can differ by half an eV or more on such a carrier, even on one structure.", "No starting structure put a second electron into the first one's distortion, so a state with two may lie lower than any here, which would deepen its level or add one."]}, "run_times": {"this_property": ["Our DFT code, r²SCAN DFPT permittivity and Born charges with their ground state (48 atoms, 18 k-points, further k-points of its own for the field's response): 35 s on 16 vCPUs (AMD EPYC).", "Our DFT code, RPA@r²SCAN dielectric matrix at one q-point with its ground state (48 atoms, 2 k-points, 2,354 empty bands, 100 eV screening cutoff): 2.7 min on 16 vCPUs (Intel Xeon).", "Our DFT code, DD-RSH-CAM single point (48 atoms, 8 k-points): 3.3 min on 16 vCPUs (Intel Xeon).", "Our DFT code, DD-RSH-CAM's screened stand-in single point with band energies (48 atoms, 8 k-points, bands at 1 k-point): 2.8 min on 16 vCPUs (Intel Xeon).", "Our DFT code, r²SCAN single point (48 atoms, 18 k-points): 12 s on 16 vCPUs (Intel Xeon).", "Our DFT code, HSE06 single point with band energies (48 atoms, 8 k-points, bands at 1 k-point): 92 s on 16 vCPUs (AMD EPYC).", "Our DFT code, r²SCAN single point with band energies (48 atoms, 36 k-points, bands at 4 k-points): 18 s on 16 vCPUs (Intel Xeon).", "Our DFT code, r²SCAN DFPT Γ-point phonons, permittivity and Born charges with their ground state (48 atoms, 18 k-points, further k-points of its own for the field's response): 2.3 min on 16 vCPUs (AMD EPYC).", "pydefect, finite-size charge corrections, 18 runs: 2 to 4 s each on 4 vCPUs (AMD EPYC), summing to 38 s.", "Its runs, timed or not, include those on the perfect crystal, and the semilocal search for the defect's structures."]}}